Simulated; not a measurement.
{"formula": "NiPd", "space_group": "Cmcm", "property": "orbital make-up of the electronic states", "method": {"name": "r²SCAN, with Löwdin's projections of the states", "program": "our DFT code", "known_error": "In our tests on 61 crystals, our DFT code and VASP agreed within 0.05 eV on a centre and 1 point on a share nine times in ten, but another choice of orbitals often changes a share by 10 to 60% of itself, and typically moves a centre by 0.1 eV, or by 0.3 for an early metal's d and 0.7 for a metal's p."}, "notes": ["Our DFT code projects the states on free atoms' orbitals, made orthogonal by Löwdin's method, and our own script averages over energy, so counts and shares are approximate.", "A shell's centre is the mean energy of the middle 80% of its filled states, over all its element's atoms, and its marks are the means around their 10% and 90% points. Its count includes its share of the bonds, so a formally empty shell has one too.", "Energies are from the Fermi level, and states are counted down to −12 eV. A shell may have gaps between its marks, so its centre is a mean and needn't be a level. Weight in a distant band can pull a mark far out, and the centre too.", "Densities of states are of both spins, and are converged to about 5%, except beside narrow peaks and in dips. Those at the Fermi level are averaged over about 0.1 eV, so beside a steep edge they take in its tail.", "The rest of the states lies in shells that aren't named, such as most elements' outer s, or in no orbital, as between the atoms. Most metals' empty p shells aren't projected on, so their neighbours' counts and shares take in part of that weight.", "The remaining notes are on the crystal's structure and ground state.", "r²SCAN can give a metal moments that are too large, or that the real one lacks, and can choose the wrong order."], "caution": "The crystal's structure or ground state is in some doubt; see the notes after the results.", "values": {"filled_shells": {"Ni 3d": {"electrons_per_atom": 8.7, "centre_eV": -1.97, "lower_mark_eV": -4.1, "upper_mark_eV": -0.5}, "Pd 4d": {"electrons_per_atom": 9.3, "centre_eV": -3.04, "lower_mark_eV": -5.0, "upper_mark_eV": -0.8}}, "states_at_the_fermi_level_per_eV_per_atom": 1.28, "mean_states_per_eV_per_atom_in_ranges_from_the_fermi_level": {"−1.5 to 0 eV": 1.92, "−0.3 to 0 eV": 1.48, "0 to 0.3 eV": 1.05, "0 to 1.5 eV": 0.59}, "shares_at_the_fermi_level_percent": {"Ni 3d": 60, "Pd 4d": 33, "the rest": 7}, "states_at_the_fermi_level_per_eV_per_atom_of_its_element": {"Ni 3d": 1.53, "Pd 4d": 0.85}}, "structure": {"cell": {"a": 2.653, "b": 9.698, "c": 4.025}, "sites": [["Ni", "4c", 0, 0.0641, 0.25], ["Pd", "4c", 0, 0.3292, 0.25]], "relaxed_in": "r²SCAN", "starting_structure": "a calculated one from the Alexandria database"}, "ground_state": {"method": "r²SCAN", "program": "our DFT code", "energy_above_hull_meV_per_atom": 87, "magnetic_order": "ferromagnetic"}, "notes_on_the_results": {"notes": ["Within 1.5 eV of the Fermi level the density of states, per eV and atom and averaged over about 0.1 eV, is highest (2.33) at −0.75 eV. Within 1.5 eV of the Fermi level it is lowest (0.29) at +1.05 eV.", "The remaining notes are on the crystal's structure and ground state.", "Another structure of this formula, one from the Materials Project in space group R-3m, lies 38 meV per atom below the crystal."]}, "run_times": {"this_property": ["Our DFT code, r²SCAN single point with density of states (4 atoms, 1,764 k-points, 10,816-point k-mesh for the density of states, spin-polarised): 35 s on 16 vCPUs (AMD EPYC)."]}}